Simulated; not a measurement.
{"formula": "RbBa(CO3)F", "space_group": "P-6m2", "property": "effective masses", "method": {"name": "r²SCAN without spin–orbit coupling or phonons, as the bare bands' conductivity masses, averaged over each edge's carriers at 300 K", "program": "The DFT code and BoltzTraP2 26.3.1", "known_error": "We have no test on bands as narrow as its holes', whose masses depend strongly on the functional, and whose real carriers often hop as small polarons, while in our tests the electrons' masses of 12 semiconductors were 8% off HSE06's."}, "notes": ["A carrier's mass is the harmonic mean over directions.", "The distance to the next band is the least at one k-point, among the states within 0.1 eV of the edge.", "Values are capped at 50 mₑ. A heavier mass is only rough, and the interpolation's noise can make it far too light.", "The remaining notes are on the crystal's structure and ground state.", "The gap in r²SCAN is typically 20 to 30% too narrow, by our tests."], "values": {"electron_mass_mₑ": 0.59, "electron_masses_by_direction_mₑ": {"in the ab plane": 0.61, "along c": 0.56}, "electron_density_of_states_mass_mₑ": 0.59, "effective_density_of_conduction_states_at_300_K_per_cm3": 1.1e+19, "conduction_bottom_at": "Γ", "distance_to_the_next_conduction_band_eV": 2.03, "hole_mass_mₑ": 6.0, "hole_masses_by_direction_mₑ": {"in the ab plane": 4.0, "along c": "over 50"}, "hole_density_of_states_mass_mₑ": 9.8, "effective_density_of_valence_states_at_300_K_per_cm3": 7.7e+20, "valence_top_at": "A", "distance_to_the_next_valence_band_eV": 1.0}, "structure": {"cell": {"a": 5.526, "c": 5.052}, "sites": [["Rb", "1a", 0, 0, 0], ["Ba", "1d", "1/3", "2/3", 0.5], ["C", "1f", "2/3", "1/3", 0.5], ["O", "3k", 0.8017, 0.1983, 0.5], ["F", "1c", "1/3", "2/3", 0]], "relaxed_in": "r²SCAN", "starting_structure": "a calculated one from the Alexandria database"}, "ground_state": {"method": "r²SCAN", "program": "dft", "energy_above_hull_meV_per_atom": 22, "magnetic_order": "none"}, "notes_on_the_results": {"notes": ["The valence band comes within 0.02 eV of its top at Γ too.", "Holes, whose edge lies at A: 4.03 mₑ in the ab plane and 27000 along c, with a harmonic mean of 6.05. Their band comes within 0.02 eV of that edge at Γ, where the gap counts as direct. Their density-of-states mass, with all bands and valleys, is 9.79 mₑ. At the edge's own wavevector, the next band lies 1.00 eV lower. Among the states within 0.1 eV of the edge, that vertical distance is no smaller."]}, "run_times": {"this_property": ["r²SCAN single point with band energies, 4 runs (7 atoms, 80 k-points): from 6 s (bands at 1 k-point) to 13 s (bands at 38 k-points) on 4 vCPUs (Intel Xeon), summing to 41 s.", "r²SCAN single point with band energies, 2 runs (7 atoms, 80 k-points, bands at 320 k-points): 4 to 7 s each on 16 vCPUs.", "BoltzTraP2, band interpolation and Boltzmann transport (7 atoms, 2 bands, 137 irreducible k-points): 3 s on 4 vCPUs (AMD EPYC).", "Together these used 5.9 vCPU-minutes."]}}